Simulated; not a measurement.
{"fragment": "CH2C(O)CHC(CH)O", "formula": "C5H4O2", "face": "Rh(211)", "about": "Part of a network of reactions for the thermal atomic layer deposition of Rh on itself. The slab was cut from the crystal at rev-vdW-DF2's lattice (a = 3.811 Å), and is 8.4 Å thick, with its lowest 50% of atoms held. It has (111) terraces three atoms wide, between (100) steps. In rev-vdW-DF2's tests of this slab with Cl, CO and an adatom, a finer k-mesh than the energies' moved an energy of adsorption by up to 0.02 eV (1.3%), a wider cell (where the site was the same) by 0.006 eV (0.4%), and more held layers by 0.03 eV (1.7%), where the percentages are of those energies' mean size. The clean slab has no moment in rev-vdW-DF2, but r²SCAN+rVV10 has a magnetic state that is 2 meV an atom lower, which isn't used.", "method": "Plane-wave PAW DFT. rev-vdW-DF2 made the structures and vibrations, from starts that learned potentials proposed, and r²SCAN+rVV10, optB88-vdW and RPBE are single points on those structures. optB88-vdW is close kin to rev-vdW-DF2, so their agreement shows little, and RPBE has no dispersion, so it binds large fragments too weakly. A star marks what is adsorbed. Each fragment is alone in its cell on a clean face, where a film that grows is crowded and rough. Energies are electronic, with no zero-point energy unless they say so. The slab is Rh72, with its lowest 36 atoms held, in a cell of 1.07 nm² by 25 Å, with a dipole correction. Its k-mesh is 2×2 shifted for structures and 3×3 for energies, which are extrapolated from a Gaussian smearing of 0.2 eV. Each energy had a search for lower electronic states. rev-vdW-DF2's also tested for a magnet, and the other methods have spin only where it found one. Free molecules and solids were relaxed in rev-vdW-DF2 too, in cells and meshes of their own, and each method has one cutoff for them and the slab. Atoms count as bonded within 1.22 times the sum of their covalent radii plus 0.1 Å, and hollows of different stacking aren't told apart. Wavenumbers are with the slab held still, so by the reduced mass the stretch of a bond to one of its atoms is too low, by up to about half where that atom is much the lighter.", "search": "The learned potential PET-MAD relaxed 112 starts, which were made by docking it at random sites. It then tried 96 changes to the lowest. Another learned potential relaxed 144 more starts. DFT relaxed 5 of the proposed structures.", "known_errors": ["Against 9 binding energies of H, O and small molecules on Ru, Rh and Ir, derived from measurements, the mean absolute error was 0.33 eV (29% of the mean size) in rev-vdW-DF2, 0.49 (43%) in r²SCAN+rVV10, 0.33 (29%) in optB88-vdW and 0.29 (25%) in RPBE. In rev-vdW-DF2, all of them were too strong. RPBE's error is mostly that of NH₃ and two alkanes, which it binds too weakly or not at all. In rev-vdW-DF2, 7 differences between them of over 0.2 eV (0.61 on average) were 25% off, and 100% had the right sign. So rev-vdW-DF2 missed our pass mark (0.2 eV and 25%, with differences under 50% off and 85% right in sign). Trends between faces are barely tested. No measured case had a halogen, a precursor or a large ligand, or was on Mo or a compound.", "A random 75 early fragments were searched again, about three times as hard and from another seed. In rev-vdW-DF2 that found a state over 0.1 eV lower (3% of a mean formation energy) in 6 of them, by at most 0.8 eV. The larger ones among them had had about 50 to 65 starts on PET-MAD, where later ones have 112."], "first_starts_that_became_something_else_on_PET-MAD": {"cyclo[C(CH2)CHC(O)CHO]*": 4, "cyclo[C(O)CH(C(CH)(O))CH2]*": 3, "CH2C(O)CHCHCO*": 2, "cyclo[C(O)CH(C(CH2)(O))CH]*": 1, "others": 2}, "formation_energy_eV": {"reaction": "5 CH4(g) + 2 H2O(g) → CH2C(O)CHC(CH)O* + 10 H2(g)", "rev-vdW-DF2": 4.75, "r²SCAN+rVV10": 5.1, "optB88-vdW": 4.7, "RPBE": 7.46, "range": "2.76 eV, 50% of their mean size (0.40 eV without RPBE)", "signs": "agree"}, "in_rev-vdW-DF2": {"bonded": "C to 2 Rh; O to 1 Rh (×2); C to 1 Rh (×2)", "bonds_to_the_slab_Å": {"C1–Rh(s)": [2.03, 2.06], "O4–Rh(s)": [2.08], "C5–Rh(s)": [2.17], "C8–Rh(s)": [2.15], "O11–Rh(s)": [2.05]}, "own_bonds_Å": {"C1–C3": 1.47, "C3–O4": 1.28, "C3–C5": 1.47, "C5–C7": 1.47, "C7–C8": 1.44, "C7–O11": 1.32}, "bader_charge_e": -0.89, "bader_charges_e": {"C1": -0.24, "C3": 0.77, "O4": -1.07, "C5": -0.11, "C7": 0.66, "C8": -0.11, "O11": -1.03}, "work_function_eV": {"clean": 5.15, "with_it": 5.06}, "d_band_centre_of_the_bonded_atoms_when_clean_eV": -1.73, "largest_move_of_a_slab_atom_Å": 0.13, "wavenumbers_cm-1": "95 131 175 238 292 321 348 381 403 424 483 564 619 642 669 703 728 778 857 929 941 984 1034 1143 1231 1273 1341 1374 1403 2933 2996 3019 3103", "poses_and_their_eV_above_it_on_the_structures_mesh": [["C to 2 Rh; O to 1 Rh (×2); C to 1 Rh (×2)", 0.0], ["C to 2 Rh; O to 1 Rh (×2); C to 1 Rh (×2)", 0.23], ["C to 2 Rh; C to 1 Rh (×4); O to 1 Rh (×2)", 0.31], ["C to 2 Rh; O to 1 Rh (×2); C to 1 Rh (×3)", 0.37], ["C to 2 Rh; O to 1 Rh (×2); C to 1 Rh (×2)", 0.4]], "structure_Å": "C1 0.00 0.00 0.78; H2 0.92 -0.25 1.33; C3 -0.69 1.21 1.25; O4 -1.96 1.23 1.43; C5 0.14 2.41 1.43; H6 1.12 2.23 1.87; C7 -0.37 3.77 1.63; C8 -1.75 4.16 1.48; H9 -2.51 3.37 1.59; H10 -2.00 5.11 1.96; O11 0.53 4.70 1.91; Rh(s) 0.35 0.25 -1.24; Rh(s) -1.10 -1.52 0.00; Rh(s) -3.16 0.24 0.05; Rh(s) 0.68 2.80 -0.63; Rh(s) -1.46 4.51 -0.62; Rh(s) 1.03 5.36 0.04"}, "run_times": ["a search for a fragment's poses with the learned potential PET-MAD (83 atoms): 630 s on 16 vCPUs (AMD EPYC).", "relaxations with a learned potential, and not DFT (83 atoms): 19 s on one shared H100.", "rev-vdW-DF2 relaxation of a slab, 6 runs (72 to 83 atoms): 34 to 341 s each on 16 vCPUs (AMD EPYC, Intel Xeon).", "rev-vdW-DF2 single point on a slab, with a search for lower electronic states, 3 runs (72 to 83 atoms): 25 to 383 s each on 16 vCPUs (AMD EPYC).", "r²SCAN+rVV10 single point on a slab, with a search for lower electronic states, 2 runs (72 to 83 atoms): 122 to 141 s each on 16 vCPUs (AMD EPYC).", "optB88-vdW single point on a slab, with a search for lower electronic states, 2 runs (72 to 83 atoms): 38 to 93 s each on 16 vCPUs (AMD EPYC, Intel Xeon).", "RPBE single point on a slab, with a search for lower electronic states, 2 runs (72 to 83 atoms): 29 to 59 s each on 16 vCPUs (AMD EPYC).", "rev-vdW-DF2 force constants of an adsorbate by finite differences in the DFT code, 2 runs (83 atoms): 562 to 714 s each on 16 vCPUs (AMD EPYC)."]}